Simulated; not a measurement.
{"formula": "Ti2Ni2GaSb", "space_group": "I-42d", "property": "point defect", "of": {"defect": "Sn on Sb's site"}, "method": {"name": "r²SCAN supercell at one k-point, searched from several starting structures in PBEsol, corrected for its size, and set against HSE06's band edges", "program": "VASP 6.6.1, with our DFT code for the band edges and the permittivity, and pydefect 0.10.1 for the correction", "known_error": "Twenty-four acceptors' levels were 0.26 eV from measured ones on average, and mostly too deep; formation energies were 0.5 eV off for Schottky and Frenkel pairs, nearly all in halides, and a like calculation of neutral oxygen vacancies was 0.8 eV off."}, "notes": ["Charges from +1 to −1 were calculated, in a supercell of 60 atoms whose images lie 10.8 Å apart. There, at one mean-value k-point, away from Γ, VASP relaxed eight defect structures with PBEsol, and then, with r²SCAN, the best at each charge that the defect held. A relaxation stops, often at its first step in the second functional, once it is predicted to gain under 4 meV more in the first or 8 meV in the second, and that gain is counted. One that runs out of steps may have up to 50 meV left. The size correction (after Kumagai and Oba) uses a static permittivity of 28 to 29 by axis.", "This method can miss carriers that trap themselves on low-spin Co in its oxides, so it may miss one on Ni here, and a shallow level may in truth be deep.", "Only the nearest neighbours are listed, so longer bonds may be left out.", "The remaining notes are on the crystal's structure and ground state.", "In an intermetallic compound, boride, carbide or silicide of a transition metal, the gap in r²SCAN can be too wide as well as too narrow."], "structure": {"cell": {"a": 5.783, "c": 11.537}, "sites": [["Ti", "8c", 0, 0, 0.2422], ["Ni", "8d", 0.2453, 0.25, 0.125], ["Ga", "4a", 0, 0, 0], ["Sb", "4b", 0, 0, 0.5]], "relaxed_in": "r²SCAN", "starting_structure": "a calculated one from the Open Quantum Materials Database"}, "values": {"host_band_gap_eV": 0.71, "stable_charges": [0, -1], "transition_levels": [{"charges": "0/-1", "above_valence_band_eV": 0.04, "below_conduction_band_eV": 0.67, "kind": "shallow acceptor"}], "formation_energy_with_fermi_level_at_valence_band_top_eV": {"0": 0.77, "-1": 0.8}, "formation_energy_with_fermi_level_in_mid_gap_eV": 0.45, "growth_for_these_energies": {"favours_the_defect": "most", "chemical_potentials_from_elements_at_0_K_eV": {"Sn": -0.31, "Sb": -0.73}, "in_equilibrium_with": ["solid TiNiGa from the Materials Project", "solid TiNiSn from the Materials Project"]}}, "ground_state": {"method": "r²SCAN", "program": "our DFT code", "energy_above_hull_meV_per_atom": 0, "magnetic_order": "none"}, "notes_on_the_results": {"notes": ["Aligned by the mean electrostatic potential, HSE06's valence-band top lies 0.16 eV below r²SCAN's, and its conduction-band bottom 0.06 eV below r²SCAN's, whose gap is 0.61 eV with the supercell's settings. These values leave out spin–orbit coupling, which hardly changes the ground state's gap. Unless it is said below, a deep level stays put while those edges move, so its depth changes by that edge's shift.", "The level (0/−1) is shallow: no deeper state of its hole was found by a search that began in PBEsol, and a hydrogen-like model with a calculated band mass of 2.2 free-electron masses binds it by roughly 0.037 eV.", "At a charge of −1, it has 4 Ni at 2.54 Å and 6 Ti at 2.87 to 2.96 Å, where Sb had 4 Ni at 2.52 Å and 6 Ti at 2.89 to 2.97 Å."]}, "run_times": {"this_property": ["Our DFT code, r²SCAN single point (12 atoms, 75 k-points): 10 s on 4 vCPUs (AMD EPYC).", "Our DFT code, HSE06 single point with band energies (12 atoms, 75 k-points, bands at 2 k-points): 1.9 min on 16 vCPUs (AMD EPYC).", "Our DFT code, r²SCAN single point with band energies (12 atoms, 5×5×5 k-mesh, bands at 4 k-points): 13 s on 4 vCPUs (AMD EPYC).", "Our DFT code, r²SCAN DFPT Γ-point phonons, permittivity and Born charges with their ground state (12 atoms, 200 k-points, further k-points of its own for the field's response): 89 s on 16 vCPUs (AMD EPYC).", "pydefect, finite-size charge corrections, 7 runs: 2 s each on 4 vCPUs (AMD EPYC), summing to 14 s.", "Its runs, timed or not, include those on the perfect crystal, and any on an element, but not those behind its hull of competing phases."]}}